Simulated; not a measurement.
{"formula": "Y2MgZn4Ga3", "space_group": "P-4m2", "property": "plasma frequency and Fermi velocity", "method": {"name": "r²SCAN", "program": "The DFT code and BoltzTraP2 26.3.1", "known_error": "In our tests on 28 metals, its plasma frequencies missed the measured ones by 13% in the median and were mostly too high, most of all in the magnets Fe and FeSn, at 1.7 and 2.6 times the measured."}, "notes": ["BoltzTraP2 interpolated the bands from 702 irreducible k-points. The sums over the Fermi surface are at 300 K, without spin–orbit coupling. The plasma frequency is Drude's, unscreened. All electrons are taken to have one mean free path λ, which isn't calculated. Correlations that make electrons heavier are left out."], "structure": {"cell": {"a": 4.115, "c": 10.928}, "sites": [["Y", "2g", 0, 0.5, 0.2614], ["Mg", "1a", 0, 0, 0], ["Zn", "1c", 0.5, 0.5, 0.5], ["Zn", "1d", 0, 0, 0.5], ["Zn", "2g", 0, 0.5, 0.8544], ["Ga", "1b", 0.5, 0.5, 0], ["Ga", "2g", 0, 0.5, 0.6358]], "relaxed_in": "r²SCAN", "starting_structure": "a calculated one from the Alexandria database"}, "values": {"plasma_frequency_eV": 4.7, "rms_fermi_velocity_1e5_m_per_s": 7.13, "resistivity_times_mean_free_path_1e-16_ohm_m2": 17.5, "lowest_plasma_frequency_eV": 4.07, "highest_plasma_frequency_eV": 4.98, "resistivity_times_mean_free_path_along_best_axis_1e-16_ohm_m2": 15.9, "resistivity_times_mean_free_path_along_worst_axis_1e-16_ohm_m2": 22.2}, "ground_state": {"method": "r²SCAN", "program": "dft", "energy_above_hull_meV_per_atom": 37, "magnetic_order": "none"}, "notes_on_the_results": {"notes": ["The plasma frequency is 4.98 eV in the ab plane and 4.07 along c, with a root mean square of 4.70. On their own k-mesh, these sums have 0.31 states per eV and atom at the Fermi level.", "The resistivity times λ is 15.9 × 10⁻¹⁶ Ω m² in the ab plane and 22.2 along c, with a harmonic mean of 17.5."]}, "run_times": {"this_property": ["r²SCAN single point with band energies (10 atoms, 256 k-points, bands at 50 k-points): 27 s on 4 vCPUs (AMD EPYC).", "r²SCAN single point with band energies, 6 runs (10 atoms, 256 k-points): from 12 s (bands at 126 k-points) to 27 s (bands at 320 k-points) on 16 vCPUs (AMD EPYC), summing to 2.0 min.", "BoltzTraP2, band interpolation and Boltzmann transport, 4 runs (10 atoms, 6 bands): from 5 s (276 irreducible k-points) to 8 s (702 irreducible k-points) on 4 vCPUs (AMD EPYC), summing to 26 s.", "Together these used 35 vCPU-minutes."]}}